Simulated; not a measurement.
{"formula": "SrP", "space_group": "P-62m", "property": "vacancy", "of": {"defect": "Sr vacancy", "site": ["Sr", "3f", 0.3049, 0, 0], "charge": 0}, "method": {"name": "r²SCAN+rVV10 supercell, relaxed in a fixed cell", "program": "dft", "known_error": "In 25 pure metals the vacancy's energy was 0.3 eV from the measured one on average and up to 1.1 eV off, and five vacancies other than O's in compounds with a gap were 0.2 to 1.1 eV too low; no alloy or metallic compound was checked, and of magnetic compounds only two oxides, whose O vacancies were 0.3 and 0.9 eV too high."}, "notes": ["It is in a supercell of 72 atoms that repeats every 12.1 Å.", "In the compound the chemical potential of Sr is at most its element's, and wherever it is lower, the vacancy costs less by as much.", "Only the neutral defect was calculated, though in a crystal with a gap a charged one may cost less.", "An element's sites are numbered in the order in which the structure lists them."], "caution": "The crystal's structure or ground state is in some doubt; see the notes after the results.", "structure": {"cell": {"a": 8.045, "c": 6.025}, "sites": [["Sr", "3f", 0.3049, 0, 0], ["Sr", "3g", 0.6399, 0, 0.5], ["P", "2e", 0, 0, 0.3133], ["P", "4h", "1/3", "2/3", 0.1919]], "relaxed_in": "r²SCAN+rVV10", "starting_structure": "a measured one from the Crystallography Open Database"}, "values": {"formation_energy_with_its_atom_put_in_its_element_eV": 4.46, "the_same_with_no_atom_moved_eV": 4.72, "element_as": "fcc Sr (space group Fm-3m, ferromagnetic in r²SCAN+rVV10, unlike the real metal; the moments lower that metal by about 8 meV per Sr atom)", "change_of_net_moment_muB": null}, "ground_state": {"method": "r²SCAN+rVV10", "program": "dft", "energy_above_hull_meV_per_atom": 0, "magnetic_order": "none"}, "notes_on_the_results": {"notes": ["Of the sites that DFT relaxed, the cheapest is Sr1.", "Relaxing moves the nearest atoms: 6 P by 0.04 Å outwards on average.", "It has a moment of 1.46 μB. This cell's electrons don't divide between the spins in whole numbers, as a lone defect's would, so its moment is unsure. The crystal's gap in r²SCAN+rVV10 is 0.73 eV, and the vacancy leaves 2.0 empty states about 0.1 eV above the valence band.", "A learned potential (PET-OMat) gave DFT its first guesses, and found no other low minimum by pushing the atoms around this vacancy. Six further starting structures for DFT had a new bond between two of the vacancy's anions. Those gave no clearly lower form. Also relaxed: Sr2 from its first guess, 0.03 eV higher (its largest move is P's 0.16 Å); Sr2 from a pushed guess, 0.09 eV higher (its largest move is P's 0.75 Å and its shortest new contact is P–P at 2.20 Å).", "The remaining notes are on the crystal's structure and ground state.", "At its size, the gap in r²SCAN+rVV10 is typically 20 to 40% too narrow, by our tests, and can be under half the real one."]}, "run_times": {"this_property": ["The learned potential PET-OMat, relaxations of a supercell with a vacancy (71 atoms, 2 defect positions): 33 s on 16 vCPUs (AMD EPYC).", "r²SCAN+rVV10 relaxation in a fixed cell, 19 runs (2×2×2 k-mesh): from 45 s (71 atoms, spin-polarised, 5 steps) to 5.0 min (71 atoms, 11 steps) on 16 vCPUs, summing to 33 min.", "r²SCAN+rVV10 single point, 23 runs (71 atoms, spin-polarised): from 28 s (2×2×2 k-mesh) to 2.9 min (3×3×3 k-mesh) on 16 vCPUs, summing to 28 min.", "r²SCAN+rVV10 single point, 2 runs (12 atoms): 6 s (48 k-points) and 10 s (162 k-points) on 4 vCPUs (AMD EPYC).", "Together these used 16 vCPU-hours.", "Its runs, timed or not, include those on the perfect crystal, but not any shared ones behind its element's energy."]}}